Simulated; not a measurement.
{"formula": "CdIn2NpCl8", "space_group": "P2/m", "property": "relaxed structure and formation energy", "method": {"name": "r²SCAN+rVV10", "program": "dft", "known_error": "On compounds of Pa to Cm in our tests, with or without rVV10, it missed over 50 measured formation enthalpies by 0.07 to 0.08 eV per atom and 147 volumes by 2.2% on average."}, "notes": ["A learned potential took the relaxation's first steps, and DFT finished it. No distortion of lower symmetry was looked for, except any that an order of spins or orbitals brings, so the crystal may be unstable against one.", "The values with spin–orbit coupling rest on a further run, with no atom moved and the spins started along c. All the others leave it out. With Pa to Cm we haven't tested the coupling's effect on the formation energy against measurement, and it can differ much between functionals and between programs.", "The hull is built from a list of measured and predicted phases of these elements, in the same method. Most of those were relaxed by a learned potential and then loosely by DFT, which in a few left the potential's cell as it was.", "In our tests the cohesive energies of Th to Cm missed by up to 1 eV per atom.", "A label such as Cl1 counts that element's sites, in the structure's order.", "The formation energy is relative to hcp Cd, fcc In, α-Np and Cl₂ molecules.", "Our list of phases has no other structure of this formula, so none was compared.", "A partly filled 5f shell has several states in r²SCAN, and a calculation can end in one that is up to 0.1 eV per atom above the lowest, with another gap and another ranking of the magnetic orders.", "The moments on neptunium are the spins alone, without the orbital moment, which opposes the spin and is usually as large or larger. The real moments on neptunium, and their order, may be quite different, or they may vanish.", "Neptunium has no stable isotope, so this crystal is radioactive.", "Its gap is called direct or indirect in the zone of the magnetic cell, which is twice as large as the crystal's primitive cell and folds its bands. r²SCAN puts the filled 5f levels of neptunium too high and the empty ones too low, so the real gap may be much wider than r²SCAN's, as it was by 1.5 to 2 eV in our tests of three dioxides.", "r²SCAN+rVV10 can choose the wrong magnetic order, or give one to a crystal that really has none."], "caution": "Some of these results are doubtful; see the notes after them.", "values": {"formation_energy_eV_per_atom": -1.558, "energy_above_hull_meV_per_atom": 145, "cohesive_energy_eV_per_atom": 3.39, "band_gap_eV": 0.92, "gap_is_direct": false, "least_direct_gap_eV": 0.95, "density_g_per_cm3": 3.94, "volume_Å3_per_atom": 30.32, "magnetic_order": "antiferromagnetic", "kind_of_order_is_decided_in_this_method": false, "net_moment_μB_per_formula_unit": 0.0, "formation_energy_with_spin_orbit_eV_per_atom": -1.552, "band_gap_with_spin_orbit_eV": 0.9, "dimensions_of_bonding": 3, "is_polar": false, "nearest_neighbours_Å": {"Cd–Cl": 2.45, "Np–Cl": 2.59, "In–Cl": 3.03}, "neighbours": {"Cd": "6 Cl (2 at 2.45 and 4 at 2.79 Å, the nearest two 180° apart) [CdCl₆ octahedron, uneven bonds, angles 81 to 99°]", "In": "6 Cl (2 at 3.03, 2 at 3.12 and 2 at 3.14 Å) [InCl₆ octahedron, angles 82 to 103°]", "Np": "6 Cl (2 at 2.59 and 4 at 2.64 Å) [NpCl₆ octahedron, angles 87 to 93°]", "Cl1": "1 Cd at 2.45 Å and 2 In at 3.03 Å", "Cl2": "1 Np at 2.59 Å and 2 In at 3.12 Å", "Cl3": "1 Np at 2.64 Å, 1 Cd at 2.79 Å and 1 In at 3.14 Å"}, "shortest_distances_of_other_pairs_Å": {"In–In": 3.77}, "lowest_mixture_of_other_formulas": [{"formula": "CdInCl3", "space_group": "Pnma", "share_of_atoms": 0.417, "formation_energy_eV_per_atom": -1.271, "structure_is_by_analogy": true}, {"formula": "NpCl3", "space_group": "P6_3/m", "share_of_atoms": 0.333, "formation_energy_eV_per_atom": -2.533, "structure_is_from": "the Materials Project"}, {"formula": "InCl3", "space_group": "C2/m", "share_of_atoms": 0.139, "formation_energy_eV_per_atom": -1.461, "structure_is_by_analogy": true}, {"formula": "In7Cl9", "space_group": "Pa-3", "share_of_atoms": 0.111, "formation_energy_eV_per_atom": -1.137, "structure_is_from": "the Materials Project"}], "energy_above_that_mixture_meV_per_atom": 145}, "structure": {"cell": {"a": 6.209, "b": 8.097, "c": 7.237, "beta": 90.59}, "sites": [["Cd", "1a", 0, 0, 0], ["In", "2l", 0.5, 0.2329, 0.5], ["Np", "1b", 0, 0.5, 0], ["Cl", "2m", 0.1997, 0, 0.2945], ["Cl", "2n", 0.2104, 0.5, 0.3112], ["Cl", "4o", 0.2495, 0.263, 0.8738]], "relaxed_in": "r²SCAN+rVV10", "before_relaxation": {"source": "a calculated one from the Alexandria database", "space_group": "P2/m", "cell": {"a": 6.703, "b": 8.523, "c": 7.028, "beta": 92.98}, "sites": [["Cd", "1a", 0, 0, 0], ["In", "2l", 0.5, 0.238, 0.5], ["Np", "1b", 0, 0.5, 0], ["Cl", "2m", 0.2171, 0, 0.2911], ["Cl", "2n", 0.2275, 0.5, 0.3127], ["Cl", "4o", 0.2169, 0.2721, 0.8612]]}}, "notes_on_the_results": {"notes": ["The lowest orders that were compared lie within 1 meV per magnetic atom of each other, so in this method the crystal would order only below about 10 K, if at all, unless other pairs of spins couple more strongly.", "Through its 6 Cl, Cd shares edges with 2 Np, and corners with 8 In. Through its 6 Cl, In shares edges with 2 In, and corners with 4 Cd and 4 Np. Through its 6 Cl, Np shares edges with 2 Cd, and corners with 8 In.", "The magnetic order is undecided, since the lowest states are too close to rank with confidence.", "The gap depends on the order: in r²SCAN+rVV10 and on the same k-points, another state, with a net moment of 3.0 μB per formula unit, has a gap that is 0.08 eV narrower."]}, "run_times": {"relaxation_and_ground_state": ["The learned potential PET-OMat, first guess at the structure, which DFT may not use (12 atoms): 11 s on 4 vCPUs (AMD EPYC).", "r²SCAN+rVV10 single point, 2 runs (12 atoms): 90 s (48 k-points, light settings) and 2.5 min (36 k-points, spin-polarised) on 4 vCPUs (Intel Xeon).", "r²SCAN+rVV10 single point, 20 runs (spin-polarised): from 20 s (12 atoms, 48 k-points, light settings) to 1.8 min (48 atoms, 15 k-points, light settings) on 16 vCPUs (Intel Xeon), summing to 16 min.", "r²SCAN+rVV10 relaxation, 4 runs (spin-polarised): from 74 s (12 atoms, 48 k-points, 2 steps) to 7.6 min (24 atoms, 54 k-points, 10 steps) on 16 vCPUs (Intel Xeon), summing to 18 min.", "r²SCAN+rVV10 relaxation (24 atoms, 54 k-points, spin-polarised, 2 steps): 3.6 min on 32 vCPUs (Intel Xeon).", "r²SCAN+rVV10 single point with band energies, 5 runs (24 atoms, spin-polarised): from 86 s (16 k-points, bands at 10 k-points) to 4.6 min (54 k-points, bands at 79 k-points) on 16 vCPUs (Intel Xeon), summing to 17 min.", "r²SCAN+rVV10+SOC single point with band energies (24 atoms, 16 k-points, bands at 10 k-points): 6.7 min on 16 vCPUs (Intel Xeon).", "Together these used 18 vCPU-hours."]}}